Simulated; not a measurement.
{"material": "ZrO2 with N on 3.12% of the anion sites and H on 3.12% of the anion sites, stress-free", "wanted": "its permittivity, stiffness and piezoelectric constants", "series": ["Fluorite oxides with 2 N on anion sites and 2 H on anion sites, in a cell of 32 formula units, stress-free: the host changes", "ZrO2 with 2 N on anion sites and 2 X on anion sites, in a cell of 32 formula units, stress-free: the element X changes", "ZrO2 with n N on anion sites and n H on anion sites, in a cell of 32 formula units, stress-free: the number n changes"], "method": "Plane-wave PAW DFT in our DFT code, at 0 K, in a neutral periodic cell of 32 formula units, Zr32O60N2H2, with a smooth cutoff centred at 570 eV (510 in HSE06). Structures were searched with the learned potential PET-MAD, and relaxed on the forces of r²SCAN+rVV10. Vacancies and guest anions are on the lowest sites that a search of each stress-free phase found. The search for the tetragonal phase leans against forms in which Hf and Zr lose their eighth bond, so such a form can lie lower. The cell's edges are relaxed and its angles held, but for the monoclinic one. Values in r²SCAN, PBEsol, LDA and HSE06 are each relaxed again in that functional, on its own lattice. Gaps are between the last filled and the first empty level on four k-points that include Γ, after a search for lower electronic states. Optical permittivities and Born charges are by perturbation theory, on k-points that our DFT code refines. The ions' harmonic response, the stiffness and the Berry phases are by finite differences on the k-point (¼, ¼, ¼), and in HSE06 on those four points.", "definitions": "Permittivities are relative and at fixed strain, stiffnesses are at fixed field, and piezoelectric constants are the proper ones. All are those of one domain, with no part from moving walls, hopping defects or a change of phase. Axes 1, 2 and 3 are x, y and z, which lie along or near each cell's a, b and c. In the polar phase a is the long axis, and c points along the polarisation as counted from the fluorite structure. The tetragonal phase has a cell like the fluorite's, and its fourfold axis is that of its largest shift, which is usually a. d33f is along c, with the plane across it clamped. A mean is a third of the trace. The effective polar frequency is that at which one vibration with all the Born charges' strength would give the ions' part of the permittivity. The shifts are means along axis 3, for a field or a strain along it, and linearity is tested only there. Coordinations are Hoppe's effective ones.", "known_errors": ["Mean errors of r²SCAN+rVV10 against measurements at room temperature, with marks that were set beforehand: monoclinic and polar fluorites' static permittivity, 17% on 4 values (mark 25%); bulk yttria-stabilised zirconia's static permittivity, 21% on 4 values (mark 20%) and 44% on 1 change with doping, which misses; doped tetragonal and cubic films' static permittivity, 41% on 6 values (mark 25%), which misses; yttria-stabilised zirconia's optical permittivity, 9% on 1 value (mark 10%).", "For HfO2 and its alloys alone, the sizes were off by these amounts: static permittivity −31 to +145% (8 values).", "For ZrO2 and its alloys alone, the sizes were off by these amounts: static permittivity −11 to +27% (6 values); optical permittivity +9% (1 value).", "Laboratories differ by up to about half on these permittivities. Stiffnesses, piezoelectric constants, strained films and uncompensated vacancies weren't checked against measurements.", "Against denser k-meshes, in one or two doped cells, the semilocal permittivities, stiffnesses and e33 moved by 0.2% at most, and the shears' e by under 2%, but the one k-point splits tetragonal HfO2's two equal principal values by up to 6%.", "In 16 polar cells VASP, along our DFT code's patterns of shifts, differed on average by 2.9% in the ions' part of ε33, 3.7% in e33 and 0.6% in C33.", "In 3 doped hafnias, the standard deviation between two or three quasi-random arrangements was 0 to 2% in the monoclinic phase's mean static permittivity, 1 to 5% in the polar one's, 18 to 39% in the tetragonal one's and 7 to 43% in e33.", "In 5 doped zirconias, the standard deviation between two or three quasi-random arrangements was 0 to 1% in the monoclinic phase's mean static permittivity, 1 to 10% in the polar one's, 2 to 7% in the tetragonal one's and 3 to 32% in e33."], "phases": {"polar orthorhombic (Pca2₁)": {"mean_static_permittivity": {"r²SCAN+rVV10": 24.9, "r²SCAN": 25.7, "PBEsol": 26.1, "LDA": 24.4, "HSE06": 24.6}, "static_permittivity_11_22_33": {"r²SCAN+rVV10": [21.5, 25.6, 27.6], "r²SCAN": [22.0, 26.6, 28.5], "PBEsol": [22.6, 27.4, 28.3], "LDA": [21.3, 25.6, 26.4], "HSE06": [21.1, 25.4, 27.2]}, "mean_optical_permittivity": {"r²SCAN+rVV10": 5.19, "r²SCAN": 5.17, "PBEsol": 5.67, "LDA": 5.66, "HSE06": 4.81}, "e33_C_per_m2": {"r²SCAN+rVV10": -1.23, "r²SCAN": -1.05, "PBEsol": -1.18, "LDA": -1.38, "HSE06": -1.0}, "e31_C_per_m2": {"r²SCAN+rVV10": -1.46, "r²SCAN": -1.72, "PBEsol": -1.34, "LDA": -1.0, "HSE06": -1.76}, "e32_C_per_m2": {"r²SCAN+rVV10": -1.75, "r²SCAN": -1.74, "PBEsol": -1.64, "LDA": -1.56, "HSE06": -1.63}, "e15_C_per_m2": {"r²SCAN+rVV10": -0.21, "r²SCAN": -0.26, "PBEsol": -0.21, "LDA": -0.14, "HSE06": -0.28}, "e24_C_per_m2": {"r²SCAN+rVV10": 0.66, "r²SCAN": 0.66, "PBEsol": 0.7, "LDA": 0.71, "HSE06": 0.58}, "d33_pm_per_V": {"r²SCAN+rVV10": -1.5, "r²SCAN": -0.8, "PBEsol": -1.5, "LDA": -2.4, "HSE06": -0.7}, "d31_pm_per_V": {"r²SCAN+rVV10": -2.2, "r²SCAN": -3.4, "PBEsol": -2.0, "LDA": -0.5, "HSE06": -3.7}, "d32_pm_per_V": {"r²SCAN+rVV10": -3.2, "r²SCAN": -3.1, "PBEsol": -3.1, "LDA": -3.0, "HSE06": -2.6}, "d15_pm_per_V": {"r²SCAN+rVV10": -2.5, "r²SCAN": -3.2, "PBEsol": -2.6, "LDA": -1.5, "HSE06": -3.4}, "d24_pm_per_V": {"r²SCAN+rVV10": 8.0, "r²SCAN": 8.2, "PBEsol": 9.1, "LDA": 8.7, "HSE06": 6.9}, "d33f_pm_per_V": {"r²SCAN+rVV10": -3.19, "r²SCAN": -2.72, "PBEsol": -3.16, "LDA": -3.58, "HSE06": -2.48}, "C11_C22_C33_GPa": {"r²SCAN+rVV10": [377, 384, 385], "r²SCAN": [357, 383, 387], "PBEsol": [367, 371, 373], "LDA": [400, 390, 386], "HSE06": [358, 398, 403]}, "C23_C13_C12_GPa": {"r²SCAN+rVV10": [131, 113, 146], "r²SCAN": [130, 106, 136], "PBEsol": [130, 115, 145], "LDA": [138, 131, 164], "HSE06": [134, 105, 136]}, "C44_C55_C66_GPa": {"r²SCAN+rVV10": [82, 86, 119], "r²SCAN": [81, 81, 114], "PBEsol": [77, 82, 114], "LDA": [81, 90, 122], "HSE06": [85, 81, 115]}, "Hill_bulk_and_shear_moduli_GPa": {"r²SCAN+rVV10": [214, 106], "r²SCAN": [208, 103], "PBEsol": [210, 100], "LDA": [227, 106], "HSE06": [211, 106]}, "gap_eV": {"r²SCAN+rVV10": 3.9, "r²SCAN": 3.9, "PBEsol": 3.4, "LDA": 3.38, "HSE06": 4.85}, "lattice_constants_A": {"r²SCAN+rVV10": [5.265, 5.062, 5.098], "r²SCAN": [5.281, 5.072, 5.112], "PBEsol": [5.25, 5.051, 5.085], "LDA": [5.207, 5.018, 5.046], "HSE06": [5.261, 5.058, 5.096]}, "what_explains_them_in_r²SCAN+rVV10": {"volume_per_cation_site_A3": 33.97, "density_g_per_cm3": 5.971, "by_element": {"Zr": {"coordination": 6.8, "bond_A": 2.147, "bader_charge_e": 2.67, "mean_born_charge_e": 5.34, "shift_against_O_pm_per_MV_per_cm": 0.92, "shift_against_O_pm_per_percent_of_strain": -1.01}, "O": {"coordination": 3.4, "bond_A": 2.145, "bader_charge_e": -1.35, "mean_born_charge_e": -2.7}, "N": {"coordination": 4.0, "bond_A": 2.136, "bader_charge_e": -1.68, "mean_born_charge_e": -3.35, "shift_against_O_pm_per_MV_per_cm": 0.58, "shift_against_O_pm_per_percent_of_strain": -0.87}, "H": {"coordination": 2.9, "bond_A": 2.206, "bader_charge_e": -0.65, "mean_born_charge_e": -1.01, "shift_against_O_pm_per_MV_per_cm": -1.22, "shift_against_O_pm_per_percent_of_strain": -0.23}}, "largest_shear_stress_that_the_held_shape_leaves_GPa": 0.6, "anions'_mean_polar_shift_A": 0.281, "vacancies'_and_guest_anions'_sites": [{"what": "N", "bonded_sites": ["Zr", "Zr", "Zr", "Zr"]}, {"what": "H", "bonded_sites": ["Zr", "Zr", "Zr"]}, {"what": "N", "bonded_sites": ["Zr", "Zr", "Zr", "Zr"]}, {"what": "H", "bonded_sites": ["Zr", "Zr", "Zr"]}], "effective_polar_frequency_per_cm": 317, "ions'_part_of_the_permittivity_33": {"linear": 22.5, "between fields of ±1 MV/cm": 22.5}, "with_the_ions_clamped": {"e33_C_per_m2": 0.64, "C33_GPa": 424}, "ions'_part_of_e33_C_per_m2": {"linear": -1.87, "between strains of ±0.5%": -1.87}}}, "tetragonal (P4₂/nmc)": {"mean_static_permittivity": {"r²SCAN+rVV10": 45.1, "r²SCAN": 51.4, "PBEsol": 47.6, "LDA": 38.7, "HSE06": 47.4}, "static_permittivity's_principal_values": {"r²SCAN+rVV10": [19.7, 57.2, 58.5], "r²SCAN": [19.5, 66.5, 68.4], "PBEsol": [21.2, 60.0, 61.6], "LDA": [21.9, 46.5, 47.6], "HSE06": [19.7, 60.7, 61.9]}, "mean_optical_permittivity": {"r²SCAN+rVV10": 5.28, "r²SCAN": 5.25, "PBEsol": 5.8, "LDA": 5.81, "HSE06": 4.9}, "Hill_bulk_and_shear_moduli_GPa": {"r²SCAN+rVV10": [194, 78]}, "gap_eV": {"r²SCAN+rVV10": 3.87, "r²SCAN": 3.89, "PBEsol": 3.36, "LDA": 3.26, "HSE06": 4.78}, "lattice_constants_A": {"r²SCAN+rVV10": [5.183, 5.078, 5.085], "r²SCAN": [5.208, 5.089, 5.096], "PBEsol": [5.158, 5.065, 5.072], "LDA": [5.094, 5.028, 5.034], "HSE06": [5.182, 5.071, 5.078]}, "share_of_Hf_and_Zr_with_eight_bonds_of_those_that_vacancies_allow": {"r²SCAN+rVV10": 1.0, "r²SCAN": 1.0, "PBEsol": 1.0, "LDA": 1.0, "HSE06": 1.0}, "what_explains_them_in_r²SCAN+rVV10": {"volume_per_cation_site_A3": 33.46, "density_g_per_cm3": 6.063, "by_element": {"Zr": {"coordination": 6.8, "bond_A": 2.158, "bader_charge_e": 2.68, "mean_born_charge_e": 5.45, "shift_against_O_pm_per_MV_per_cm": 2.08}, "O": {"coordination": 3.4, "bond_A": 2.159, "bader_charge_e": -1.35, "mean_born_charge_e": -2.76}, "H": {"coordination": 3.1, "bond_A": 2.156, "bader_charge_e": -0.62, "mean_born_charge_e": -0.96, "shift_against_O_pm_per_MV_per_cm": -0.25}, "N": {"coordination": 3.8, "bond_A": 2.153, "bader_charge_e": -1.72, "mean_born_charge_e": -3.53, "shift_against_O_pm_per_MV_per_cm": 0.84}}, "largest_shear_stress_that_the_held_shape_leaves_GPa": 0.2, "anions'_mean_tetragonal_shift_along_a_b_c_A": [0.25, 0.0, 0.01], "vacancies'_and_guest_anions'_sites": [{"what": "H", "bonded_sites": ["Zr", "Zr", "Zr", "Zr"]}, {"what": "N", "bonded_sites": ["Zr", "Zr", "Zr", "Zr"]}, {"what": "N", "bonded_sites": ["Zr", "Zr", "Zr", "Zr"]}, {"what": "H", "bonded_sites": ["Zr", "Zr", "Zr", "Zr"]}], "effective_polar_frequency_per_cm": 226, "ions'_part_of_the_permittivity_33": {"linear": 53.0, "between fields of ±1 MV/cm": 52.9}}}, "monoclinic (P2₁/c)": {"mean_static_permittivity": {"r²SCAN+rVV10": 19.5, "r²SCAN": 19.9, "PBEsol": 20.3, "LDA": 19.2, "HSE06": 19.1}, "static_permittivity's_principal_values": {"r²SCAN+rVV10": [16.4, 20.6, 21.4], "r²SCAN": [16.9, 20.9, 21.8], "PBEsol": [17.2, 21.4, 22.4], "LDA": [16.2, 20.1, 21.2], "HSE06": [16.5, 20.0, 20.8]}, "mean_optical_permittivity": {"r²SCAN+rVV10": 5.0, "r²SCAN": 4.97, "PBEsol": 5.44, "LDA": 5.43, "HSE06": 4.63}, "Hill_bulk_and_shear_moduli_GPa": {"r²SCAN+rVV10": [194, 93]}, "gap_eV": {"r²SCAN+rVV10": 3.81, "r²SCAN": 3.84, "PBEsol": 3.33, "LDA": 3.29, "HSE06": 4.83}, "lattice_constants_A": {"r²SCAN+rVV10": [5.31, 5.145, 5.217], "r²SCAN": [5.336, 5.165, 5.216], "PBEsol": [5.303, 5.14, 5.201], "LDA": [5.257, 5.101, 5.168], "HSE06": [5.321, 5.158, 5.194]}, "what_explains_them_in_r²SCAN+rVV10": {"angles_deg": [90.0, 90.0, 99.5], "volume_per_cation_site_A3": 35.15, "density_g_per_cm3": 5.771, "by_element": {"Zr": {"coordination": 6.7, "bond_A": 2.143, "bader_charge_e": 2.66, "mean_born_charge_e": 5.26, "shift_against_O_pm_per_MV_per_cm": 0.56}, "O": {"coordination": 3.4, "bond_A": 2.143, "bader_charge_e": -1.34, "mean_born_charge_e": -2.66}, "N": {"coordination": 3.9, "bond_A": 2.139, "bader_charge_e": -1.69, "mean_born_charge_e": -3.3, "shift_against_O_pm_per_MV_per_cm": 0.06}, "H": {"coordination": 2.9, "bond_A": 2.169, "bader_charge_e": -0.63, "mean_born_charge_e": -0.95, "shift_against_O_pm_per_MV_per_cm": -0.1}}, "vacancies'_and_guest_anions'_sites": [{"what": "N", "bonded_sites": ["Zr", "Zr", "Zr", "Zr"]}, {"what": "N", "bonded_sites": ["Zr", "Zr", "Zr", "Zr"]}, {"what": "H", "bonded_sites": ["Zr", "Zr", "Zr"]}, {"what": "H", "bonded_sites": ["Zr", "Zr", "Zr"]}], "effective_polar_frequency_per_cm": 362, "ions'_part_of_the_permittivity_33": {"linear": 15.4, "between fields of ±1 MV/cm": 15.5}}}}, "changes": {"from": "ZrO2, stress-free", "the polar phase's mean static permittivity": {"r²SCAN+rVV10": -0.1, "r²SCAN": -0.1, "PBEsol": -0.3, "LDA": -0.1, "HSE06": -0.2, "methods_agree_on_the_sign": "too close to tell"}, "the polar phase's e33, in C/m²": {"r²SCAN+rVV10": 0.43, "r²SCAN": 0.43, "PBEsol": 0.38, "LDA": 0.4, "HSE06": 0.41, "methods_agree_on_the_sign": "yes"}, "the polar phase's d33 with its plane clamped, in pm/V": {"r²SCAN+rVV10": 1.24, "r²SCAN": 1.18, "PBEsol": 1.13, "LDA": 1.18, "HSE06": 1.08, "methods_agree_on_the_sign": "yes"}, "the tetragonal phase's mean static permittivity": {"r²SCAN+rVV10": -3.6, "r²SCAN": -5.4, "PBEsol": -3.9, "LDA": -1.5, "HSE06": -4.9, "methods_agree_on_the_sign": "yes"}, "the monoclinic phase's mean static permittivity": {"r²SCAN+rVV10": -0.3, "r²SCAN": -0.2, "PBEsol": -0.3, "LDA": -0.3, "HSE06": -0.1, "methods_agree_on_the_sign": "too close to tell"}}, "r²SCAN+rVV10_structure_of_the_polar_phase": {"cell_A": [[10.531, 0.0, 0.0], [0.0, 10.124, 0.0], [0.0, 0.0, 10.196]], "fractional_positions": {"Zr": "0.9849 0.9946 0.9965; 0.9772 0.9788 0.4959; 0.0154 0.7571 0.7513; 0.0173 0.7687 0.2490; 0.9844 0.4936 0.0023; 0.9907 0.4834 0.5101; 0.0159 0.2651 0.7560; 0.0151 0.2595 0.2495; 0.7655 0.9915 0.7503; 0.7683 0.9883 0.2518; 0.7351 0.7596 0.0002; 0.7381 0.7585 0.5002; 0.7641 0.4917 0.7487; 0.7595 0.4889 0.2475; 0.7344 0.2570 0.9995; 0.7349 0.2570 0.4984; 0.4847 0.9912 0.9997; 0.4845 0.9900 0.5015; 0.5151 0.7578 0.7501; 0.5160 0.7592 0.2500; 0.4833 0.4929 0.9976; 0.4858 0.4936 0.4997; 0.5155 0.2585 0.7496; 0.5149 0.2572 0.2493; 0.2642 0.9922 0.7506; 0.2668 0.9933 0.2513; 0.2344 0.7583 0.9988; 0.2338 0.7587 0.5008; 0.2616 0.4876 0.7464; 0.2649 0.4939 0.2496; 0.2354 0.2595 0.0014; 0.2382 0.2626 0.4981", "O": "0.8654 0.8562 0.8743; 0.8808 0.8529 0.6286; 0.8855 0.8597 0.1199; 0.9330 0.5893 0.8207; 0.8197 0.5876 0.5692; 0.8181 0.5935 0.0754; 0.8656 0.3576 0.8760; 0.8814 0.3494 0.6261; 0.8662 0.3675 0.3757; 0.8836 0.3580 0.1256; 0.9338 0.0891 0.8173; 0.8218 0.0910 0.5712; 0.9310 0.0977 0.3266; 0.8183 0.0925 0.0700; 0.6156 0.8934 0.8749; 0.6335 0.8950 0.6244; 0.6151 0.8929 0.3748; 0.6350 0.8935 0.1248; 0.6839 0.6591 0.8208; 0.5667 0.6591 0.5718; 0.6851 0.6558 0.3208; 0.5675 0.6586 0.0706; 0.6152 0.3940 0.8735; 0.6353 0.3930 0.6227; 0.6138 0.3923 0.3731; 0.6338 0.3934 0.1234; 0.6831 0.1596 0.8206; 0.5680 0.1583 0.5701; 0.6835 0.1599 0.3195; 0.5663 0.1595 0.0698; 0.3654 0.8568 0.8748; 0.3826 0.8563 0.6250; 0.3664 0.8554 0.3747; 0.3847 0.8566 0.1249; 0.4335 0.5909 0.8202; 0.3164 0.5909 0.5679; 0.4323 0.5924 0.3196; 0.3164 0.5917 0.0705; 0.3646 0.3549 0.8727; 0.3882 0.3578 0.6227; 0.3652 0.3586 0.3730; 0.3843 0.3572 0.1236; 0.4328 0.0904 0.8198; 0.3129 0.0917 0.5718; 0.4324 0.0916 0.3229; 0.3173 0.0913 0.0714; 0.1158 0.8924 0.8744; 0.1308 0.8958 0.6239; 0.1216 0.8987 0.3732; 0.1341 0.8954 0.1246; 0.1833 0.6588 0.8194; 0.0660 0.6603 0.5697; 0.1759 0.6585 0.3219; 0.0664 0.6605 0.0705; 0.1161 0.3951 0.8798; 0.1139 0.3965 0.3714; 0.1346 0.3952 0.1252; 0.1803 0.1575 0.8229; 0.1815 0.1608 0.3212; 0.0666 0.1613 0.0710", "N": "0.8716 0.8510 0.3735; 0.1316 0.3825 0.6250", "H": "0.9351 0.5902 0.3142; 0.0679 0.1547 0.5717"}}, "run_times": ["one phase's search with PET-MAD, and its r²SCAN+rVV10 relaxations in our DFT code, 6 runs (96 atoms): 1,372 to 3,677 s each on 8 vCPUs (AMD EPYC, Intel Xeon).", "r²SCAN+rVV10 relaxations and responses to fields and strains, for 3 phases, in our DFT code (96 atoms): 2,526 s on 16 vCPUs (AMD EPYC).", "the phases relaxed again in r²SCAN, in our DFT code, with steps from PET-MAD (96 atoms): 218 s on 8 vCPUs (AMD EPYC).", "r²SCAN relaxations and responses to fields and strains, for 3 phases, in our DFT code (96 atoms): 2,322 s on 16 vCPUs (Intel Xeon).", "the phases relaxed again in PBEsol, in our DFT code, with steps from PET-MAD (96 atoms): 351 s on 8 vCPUs (Intel Xeon).", "PBEsol relaxations and responses to fields and strains, for 3 phases, in our DFT code (96 atoms): 997 s on 16 vCPUs (Intel Xeon).", "the phases relaxed again in LDA, in our DFT code, with steps from PET-MAD (96 atoms): 391 s on 8 vCPUs (Intel Xeon).", "LDA relaxations and responses to fields and strains, for 3 phases, in our DFT code (96 atoms): 2,323 s on 16 vCPUs (Intel Xeon).", "HSE06 relaxations and responses to fields and strains, for 3 phases, in our DFT code (96 atoms): 14,051 s on 16 vCPUs (AMD EPYC)."]}